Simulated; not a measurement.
{"material": "amorphous La₀.₆Nb₀.₄O₁.₉ on GaN", "family": "amorphous insulators on GaN and silicon carbide", "design": {"channel": "GaN", "host": "La", "guest": "Nb", "share": 0.4, "nitrogen": 0}, "what": "one periodic stack of amorphous La₀.₆Nb₀.₄O₁.₉ and GaN(0001), with two interfaces", "formula": "Ga120La20Nb14H18N120O74", "method": "Quenched from the melt with the learned potential PET-MAD, and partly relaxed in r²SCAN with the channel's inner planes held. The barriers use this stack's line-up, HSE06 edges for the channel, and dielectric-dependent PBE0 edges for the vibrating glass. The channel is two mirrored halves, whose backs are capped with hydrogen and face each other across a gap.", "check_against_measurements": {"summary": "Barriers for holes were compared with 18 photoemission values from three groups, mostly of simple oxides on GaN. A change of insulator within one group's values was 0.63 eV off, against 1.03 eV for predicting no change, but among the metal oxides alone it was hardly better than predicting no change. Barriers for electrons failed the same check (1.6 eV off, no better than no change), and oxynitrides, the interface's own dipole and the other properties are unchecked.", "properties": {"barrier for holes": {"bar": "missed, with an error in a change of 0.63 eV, where 0.5 was allowed and predicting no change gives 1.03", "least_change_taken_as_resolved": "0.65 eV"}}, "failed": {"barrier for electrons": "an error in a change of 1.63 eV, against a bar of 0.50 and 1.60 for predicting no change"}}, "known_limit": "Against 12 measured cases on GaN and SiC, ten of this method's conduction edges were within about 0.8 eV, as often high as low. MgO's was about 3 eV too low, and that of an oxide of Al and Ti 1.5 eV too high. So a change in the barrier for electrons between insulators was no better than predicting none.", "caveats": ["By our own rule, a cell is partly crystallised if its cations' strongest Bragg peak is over half a perfect crystal's. Glassy ones have 0.15 to 0.4 of it, and some lie between.", "The hybrid's gaps of these glasses can miss those of real films by about 2 eV either way. Silica's is 9.9 eV against a measured 8.9 (Afanas'ev and Stesmans, 2000), and MgO's barriers on GaN are 2.3 eV for holes and 0.1 for electrons, against a measured 1.2 and 2.8 (Supardan and colleagues, 2019)."], "against_photoemission": "This very pair wasn't compared. In the check's La₂O₃ on GaN, the barrier for holes is 0.97 eV below one group's measured value. This design may miss by another amount.", "quench_ps": 13.8, "partly_crystallised": false, "strongest_bragg_peak_of_the_cations": 0.44, "barriers_ev": {"electrons": 1.378, "holes": 0.853}, "r2scan_gap_at_one_k_point_ev": 2.35, "largest_force_left_ev_angstrom": 0.274, "structure_from_learned_potential": {"lattice_angstrom": [[9.567, 5.524, 0.0], [-9.567, 5.524, 0.0], [0.0, 0.0, 47.005]], "sites_fractional": [["Ga", 0.0025, 0.4998, 0.5955], ["Ga", 0.1664, 0.8319, 0.593], ["Ga", 0.9946, 0.9997, 0.5936], ["Ga", 0.1739, 0.3338, 0.5992], ["Ga", 0.338, 0.6682, 0.5978], ["Ga", 0.334, 0.1661, 0.5919], ["Ga", 0.5018, 0.5025, 0.5963], ["Ga", 0.6708, 0.8377, 0.5952], ["Ga", 0.4972, 0.9972, 0.5996], ["Ga", 0.6632, 0.3318, 0.599], ["Ga", 0.8307, 0.664, 0.5975], ["Ga", 0.8354, 0.1671, 0.6001], ["N", 0.1693, 0.6661, 0.5831], ["N", 0.3348, 0.9983, 0.5821], ["N", 0.1646, 0.1655, 0.5825], ["N", 0.3343, 0.5005, 0.5834], ["N", 0.5022, 0.8357, 0.5834], ["N", 0.5008, 0.335, 0.5828], ["N", 0.669, 0.6684, 0.583], ["N", 0.8341, 0.0059, 0.5823], ["N", 0.6671, 0.1656, 0.5856], ["N", 0.8324, 0.4973, 0.584], ["N", 0.9967, 0.8316, 0.583], ["N", 0.0034, 0.332, 0.5851], ["Ga", 0.1675, 0.6658, 0.5412], ["Ga", 0.3349, 0.9996, 0.5407], ["Ga", 0.166, 0.1675, 0.5409], ["Ga", 0.3331, 0.4999, 0.542], ["Ga", 0.4999, 0.834, 0.5419], ["Ga", 0.5016, 0.3347, 0.5412], ["Ga", 0.6671, 0.6669, 0.5415], ["Ga", 0.8328, 0.0015, 0.541], ["Ga", 0.6669, 0.1662, 0.5431], ["Ga", 0.8326, 0.4992, 0.542], ["Ga", 0.9987, 0.8325, 0.541], ["Ga", 0.0002, 0.332, 0.5425], ["N", 0.0, 0.5, 0.528], ["N", 0.1667, 0.8333, 0.528], ["N", 0.0, 0.0, 0.528], ["N", 0.1667, 0.3333, 0.528], ["N", 0.3333, 0.6667, 0.528], ["N", 0.3333, 0.1667, 0.528], ["N", 0.5, 0.5, 0.528], ["N", 0.6667, 0.8333, 0.528], ["N", 0.5, 0.0, 0.528], ["N", 0.6667, 0.3333, 0.528], ["N", 0.8333, 0.6667, 0.528], ["N", 0.8333, 0.1667, 0.528], ["Ga", 0.0, 0.5, 0.4864], ["Ga", 0.1667, 0.8333, 0.4864], ["Ga", 0.0, 0.0, 0.4864], ["Ga", 0.1667, 0.3333, 0.4864], ["Ga", 0.3333, 0.6667, 0.4864], ["Ga", 0.3333, 0.1667, 0.4864], ["Ga", 0.5, 0.5, 0.4864], ["Ga", 0.6667, 0.8333, 0.4864], ["Ga", 0.5, 0.0, 0.4864], ["Ga", 0.6667, 0.3333, 0.4864], ["Ga", 0.8333, 0.6667, 0.4864], ["Ga", 0.8333, 0.1667, 0.4864], ["N", 0.1667, 0.6667, 0.4728], ["N", 0.3333, 1.0, 0.4728], ["N", 0.1667, 0.1667, 0.4728], ["N", 0.3333, 0.5, 0.4728], ["N", 0.5, 0.8333, 0.4728], ["N", 0.5, 0.3333, 0.4728], ["N", 0.6667, 0.6667, 0.4728], ["N", 0.8333, 1.0, 0.4728], ["N", 0.6667, 0.1667, 0.4728], ["N", 0.8333, 0.5, 0.4728], ["N", 0.0, 0.8333, 0.4728], ["N", 1.0, 0.3333, 0.4728], ["Ga", 0.1667, 0.6667, 0.4311], ["Ga", 0.3333, 1.0, 0.4311], ["Ga", 0.1667, 0.1667, 0.4311], ["Ga", 0.3333, 0.5, 0.4311], ["Ga", 0.5, 0.8333, 0.4311], ["Ga", 0.5, 0.3333, 0.4311], ["Ga", 0.6667, 0.6667, 0.4311], ["Ga", 0.8333, 1.0, 0.4311], ["Ga", 0.6667, 0.1667, 0.4311], ["Ga", 0.8333, 0.5, 0.4311], ["Ga", 0.0, 0.8333, 0.4311], ["Ga", 1.0, 0.3333, 0.4311], ["N", 0.0, 0.5, 0.4175], ["N", 0.1667, 0.8333, 0.4175], ["N", 0.0, 0.0, 0.4175], ["N", 0.1667, 0.3333, 0.4175], ["N", 0.3333, 0.6667, 0.4175], ["N", 0.3333, 0.1667, 0.4175], ["N", 0.5, 0.5, 0.4175], ["N", 0.6667, 0.8333, 0.4175], ["N", 0.5, 0.0, 0.4175], ["N", 0.6667, 0.3333, 0.4175], ["N", 0.8333, 0.6667, 0.4175], ["N", 0.8333, 0.1667, 0.4175], ["Ga", 0.0, 0.5, 0.3759], ["Ga", 0.1667, 0.8333, 0.3759], ["Ga", 0.0, 0.0, 0.3759], ["Ga", 0.1667, 0.3333, 0.3759], ["Ga", 0.3333, 0.6667, 0.3759], ["Ga", 0.3333, 0.1667, 0.3759], ["Ga", 0.5, 0.5, 0.3759], ["Ga", 0.6667, 0.8333, 0.3759], ["Ga", 0.5, 0.0, 0.3759], ["Ga", 0.6667, 0.3333, 0.3759], ["Ga", 0.8333, 0.6667, 0.3759], ["Ga", 0.8333, 0.1667, 0.3759], ["N", 0.1667, 0.6667, 0.3623], ["N", 0.3333, 1.0, 0.3623], ["N", 0.1667, 0.1667, 0.3623], ["N", 0.3333, 0.5, 0.3623], ["N", 0.5, 0.8333, 0.3623], ["N", 0.5, 0.3333, 0.3623], ["N", 0.6667, 0.6667, 0.3623], ["N", 0.8333, 1.0, 0.3623], ["N", 0.6667, 0.1667, 0.3623], ["N", 0.8333, 0.5, 0.3623], ["N", 0.0, 0.8333, 0.3623], ["N", 1.0, 0.3333, 0.3623], ["H", 0.3333, 1.0, 0.3406], ["H", 0.1667, 0.1667, 0.3406], ["H", 0.3333, 0.5, 0.3406], ["H", 0.5, 0.8333, 0.3406], ["H", 0.6667, 0.6667, 0.3406], ["H", 0.6667, 0.1667, 0.3406], ["H", 0.8333, 0.5, 0.3406], ["H", 0.0, 0.8333, 0.3406], ["H", 1.0, 0.3333, 0.3406], ["Ga", 0.0052, 0.503, 0.0012], ["Ga", 0.1635, 0.8365, 0.0009], ["Ga", 0.9972, 0.0033, 0.002], ["Ga", 0.1701, 0.3345, 0.001], ["Ga", 0.3309, 0.6676, 0.001], ["Ga", 0.3339, 0.1698, 0.0003], ["Ga", 0.5039, 0.5057, 0.003], ["Ga", 0.6682, 0.8338, 0.9981], ["Ga", 0.4978, 0.9985, 0.0003], ["Ga", 0.6624, 0.3288, 0.001], ["Ga", 0.8315, 0.6583, 0.9979], ["Ga", 0.8339, 0.1675, 0.0002], ["N", 0.1677, 0.6721, 0.0147], ["N", 0.332, 0.0025, 0.0134], ["N", 0.1683, 0.1679, 0.0142], ["N", 0.3332, 0.5018, 0.0139], ["N", 0.5006, 0.833, 0.0128], ["N", 0.4995, 0.3355, 0.0143], ["N", 0.6716, 0.6698, 0.0135], ["N", 0.8288, 0.0003, 0.0142], ["N", 0.6658, 0.1634, 0.0137], ["N", 0.8326, 0.4947, 0.0134], ["N", 0.9947, 0.8323, 0.0129], ["N", 0.0032, 0.3341, 0.0136], ["Ga", 0.1669, 0.6675, 0.0558], ["Ga", 0.3332, 0.0003, 0.0553], ["Ga", 0.1672, 0.1668, 0.0557], ["Ga", 0.3329, 0.5002, 0.0558], ["Ga", 0.5009, 0.8336, 0.0548], ["Ga", 0.5, 0.3333, 0.0558], ["Ga", 0.6687, 0.6683, 0.0551], ["Ga", 0.832, 0.9997, 0.0554], ["Ga", 0.6669, 0.166, 0.0553], ["Ga", 0.8333, 0.4998, 0.0551], ["Ga", 0.9987, 0.8325, 0.0549], ["Ga", 0.0003, 0.3333, 0.0554], ["N", 0.0, 0.5, 0.0689], ["N", 0.1667, 0.8333, 0.0689], ["N", 0.0, 0.0, 0.0689], ["N", 0.1667, 0.3333, 0.0689], ["N", 0.3333, 0.6667, 0.0689], ["N", 0.3333, 0.1667, 0.0689], ["N", 0.5, 0.5, 0.0689], ["N", 0.6667, 0.8333, 0.0689], ["N", 0.5, 0.0, 0.0689], ["N", 0.6667, 0.3333, 0.0689], ["N", 0.8333, 0.6667, 0.0689], ["N", 0.8333, 0.1667, 0.0689], ["Ga", 0.0, 0.5, 0.1105], ["Ga", 0.1667, 0.8333, 0.1105], ["Ga", 0.0, 0.0, 0.1105], ["Ga", 0.1667, 0.3333, 0.1105], ["Ga", 0.3333, 0.6667, 0.1105], ["Ga", 0.3333, 0.1667, 0.1105], ["Ga", 0.5, 0.5, 0.1105], ["Ga", 0.6667, 0.8333, 0.1105], ["Ga", 0.5, 0.0, 0.1105], ["Ga", 0.6667, 0.3333, 0.1105], ["Ga", 0.8333, 0.6667, 0.1105], ["Ga", 0.8333, 0.1667, 0.1105], ["N", 0.1667, 0.6667, 0.1241], ["N", 0.3333, 1.0, 0.1241], ["N", 0.1667, 0.1667, 0.1241], ["N", 0.3333, 0.5, 0.1241], ["N", 0.5, 0.8333, 0.1241], ["N", 0.5, 0.3333, 0.1241], ["N", 0.6667, 0.6667, 0.1241], ["N", 0.8333, 1.0, 0.1241], ["N", 0.6667, 0.1667, 0.1241], ["N", 0.8333, 0.5, 0.1241], ["N", 0.0, 0.8333, 0.1241], ["N", 1.0, 0.3333, 0.1241], ["Ga", 0.1667, 0.6667, 0.1658], ["Ga", 0.3333, 1.0, 0.1658], ["Ga", 0.1667, 0.1667, 0.1658], ["Ga", 0.3333, 0.5, 0.1658], ["Ga", 0.5, 0.8333, 0.1658], ["Ga", 0.5, 0.3333, 0.1658], ["Ga", 0.6667, 0.6667, 0.1658], ["Ga", 0.8333, 1.0, 0.1658], ["Ga", 0.6667, 0.1667, 0.1658], ["Ga", 0.8333, 0.5, 0.1658], ["Ga", 0.0, 0.8333, 0.1658], ["Ga", 1.0, 0.3333, 0.1658], ["N", 0.0, 0.5, 0.1794], ["N", 0.1667, 0.8333, 0.1794], ["N", 0.0, 0.0, 0.1794], ["N", 0.1667, 0.3333, 0.1794], ["N", 0.3333, 0.6667, 0.1794], ["N", 0.3333, 0.1667, 0.1794], ["N", 0.5, 0.5, 0.1794], ["N", 0.6667, 0.8333, 0.1794], ["N", 0.5, 0.0, 0.1794], ["N", 0.6667, 0.3333, 0.1794], ["N", 0.8333, 0.6667, 0.1794], ["N", 0.8333, 0.1667, 0.1794], ["Ga", 0.0, 0.5, 0.221], ["Ga", 0.1667, 0.8333, 0.221], ["Ga", 0.0, 0.0, 0.221], ["Ga", 0.1667, 0.3333, 0.221], ["Ga", 0.3333, 0.6667, 0.221], ["Ga", 0.3333, 0.1667, 0.221], ["Ga", 0.5, 0.5, 0.221], ["Ga", 0.6667, 0.8333, 0.221], ["Ga", 0.5, 0.0, 0.221], ["Ga", 0.6667, 0.3333, 0.221], ["Ga", 0.8333, 0.6667, 0.221], ["Ga", 0.8333, 0.1667, 0.221], ["N", 0.1667, 0.6667, 0.2346], ["N", 0.3333, 1.0, 0.2346], ["N", 0.1667, 0.1667, 0.2346], ["N", 0.3333, 0.5, 0.2346], ["N", 0.5, 0.8333, 0.2346], ["N", 0.5, 0.3333, 0.2346], ["N", 0.6667, 0.6667, 0.2346], ["N", 0.8333, 1.0, 0.2346], ["N", 0.6667, 0.1667, 0.2346], ["N", 0.8333, 0.5, 0.2346], ["N", 0.0, 0.8333, 0.2346], ["N", 1.0, 0.3333, 0.2346], ["H", 0.3333, 1.0, 0.2563], ["H", 0.1667, 0.1667, 0.2563], ["H", 0.3333, 0.5, 0.2563], ["H", 0.5, 0.8333, 0.2563], ["H", 0.6667, 0.6667, 0.2563], ["H", 0.6667, 0.1667, 0.2563], ["H", 0.8333, 0.5, 0.2563], ["H", 0.0, 0.8333, 0.2563], ["H", 1.0, 0.3333, 0.2563], ["O", 0.9018, 0.0029, 0.8571], ["O", 0.9863, 0.3407, 0.8459], ["Nb", 0.1535, 0.9983, 0.6484], ["O", 0.148, 0.8296, 0.9607], ["Nb", 0.3201, 0.4929, 0.7226], ["O", 0.3291, 0.8086, 0.9156], ["O", 0.6357, 0.2936, 0.9625], ["O", 0.9907, 0.9957, 0.6355], ["O", 0.9741, 0.1172, 0.6877], ["O", 0.0506, 0.6093, 0.9109], ["O", 0.5186, 0.0268, 0.8635], ["La", 0.7405, 0.3536, 0.7338], ["O", 0.7776, 0.6584, 0.8429], ["O", 0.3639, 0.8208, 0.8245], ["Nb", 0.0152, 0.1983, 0.9401], ["O", 0.1951, 0.3278, 0.638], ["O", 0.5169, 0.5124, 0.6355], ["Nb", 0.3152, 0.293, 0.8246], ["O", 0.3258, 0.612, 0.6928], ["La", 0.1419, 0.0202, 0.8759], ["O", 0.1872, 0.3202, 0.9597], ["O", 0.1235, 0.3812, 0.7196], ["La", 0.4713, 0.6965, 0.8009], ["O", 0.3528, 0.5635, 0.7584], ["O", 0.7228, 0.2174, 0.8302], ["O", 0.637, 0.3219, 0.6377], ["La", 0.5391, 0.6884, 0.6633], ["O", 0.2562, 0.2663, 0.8639], ["O", 0.1581, 0.8448, 0.6335], ["La", 0.9583, 0.6257, 0.8655], ["O", 0.5554, 0.914, 0.7809], ["La", 0.5045, 0.0638, 0.802], ["Nb", 0.1489, 0.0126, 0.7887], ["La", 0.2011, 0.4446, 0.8717], ["O", 0.3233, 0.4682, 0.8267], ["O", 0.2432, 0.0754, 0.828], ["La", 0.8689, 0.8271, 0.9348], ["O", 0.6911, 0.7907, 0.8978], ["Nb", 0.4916, 0.1412, 0.9367], ["O", 0.3528, 0.346, 0.712], ["Nb", 0.3946, 0.3734, 0.9388], ["O", 0.8209, 0.6283, 0.7395], ["Nb", 0.8306, 0.969, 0.6669], ["O", 0.9845, 0.3014, 0.9099], ["O", 0.5563, 0.6282, 0.7137], ["La", 0.4466, 0.3279, 0.6646], ["O", 0.1984, 0.2178, 0.7921], ["O", 0.4727, 0.9895, 0.6385], ["O", 0.0167, 0.5129, 0.636], ["Nb", 0.8866, 0.3564, 0.8099], ["La", 0.8377, 0.4091, 0.9328], ["La", 0.298, 0.8019, 0.67], ["O", 0.8421, 0.4136, 0.6838], ["O", 0.7904, 0.1836, 0.7236], ["La", 0.0528, 0.3434, 0.6682], ["O", 0.4956, 0.5188, 0.9628], ["O", 0.3138, 0.6663, 0.9615], ["O", 0.6417, 0.1741, 0.9132], ["Nb", 0.7254, 0.7262, 0.7338], ["O", 0.4966, 0.3258, 0.8245], ["O", 0.8287, 0.6331, 0.9593], ["La", 0.6469, 0.156, 0.6672], ["O", 0.5513, 0.2606, 0.6988], ["O", 0.989, 0.8556, 0.8001], ["O", 0.847, 0.1631, 0.6403], ["Nb", 0.7708, 0.8116, 0.8611], ["O", 0.5271, 0.3597, 0.9173], ["La", 0.5598, 0.2684, 0.8714], ["O", 0.0533, 0.6999, 0.6828], ["O", 0.9692, 0.5528, 0.8185], ["O", 0.2084, 0.0257, 0.6846], ["O", 0.1138, 0.0448, 0.7507], ["La", 0.5965, 0.9684, 0.7338], ["O", 0.9879, 0.0321, 0.9638], ["O", 0.0352, 0.5238, 0.9625], ["O", 0.7674, 0.393, 0.7845], ["La", 0.8146, 0.1589, 0.8709], ["O", 0.3571, 0.6832, 0.6363], ["La", 0.4894, 0.7295, 0.9258], ["O", 0.8358, 0.648, 0.6372], ["O", 0.1923, 0.8324, 0.8665], ["O", 0.3536, 0.1986, 0.9602], ["O", 0.3107, 0.145, 0.632], ["O", 0.7851, 0.4079, 0.8825], ["Nb", 0.1788, 0.7024, 0.9406], ["O", 0.0217, 0.0827, 0.9119], ["O", 0.9375, 0.8073, 0.887], ["O", 0.3718, 0.6826, 0.8742], ["Nb", 0.9188, 0.5709, 0.6604], ["O", 0.2896, 0.9817, 0.7762], ["O", 0.8637, 0.195, 0.9607], ["Nb", 0.3646, 0.8434, 0.8632], ["O", 0.5511, 0.1495, 0.7545], ["O", 0.7936, 0.9178, 0.7389], ["La", 0.9829, 0.1632, 0.7421], ["O", 0.3389, 0.4657, 0.9134], ["O", 0.363, 0.0954, 0.9061], ["La", 0.3503, 0.1046, 0.7284], ["O", 0.6717, 0.8264, 0.9591], ["O", 0.6642, 0.95, 0.6824], ["O", 0.8047, 0.8122, 0.686], ["O", 0.4185, 0.9582, 0.7053], ["O", 0.6322, 0.8074, 0.839], ["O", 0.471, 0.999, 0.9609], ["La", 0.8152, 0.6216, 0.7939], ["O", 0.6535, 0.6815, 0.7712], ["O", 0.9477, 0.2829, 0.7826], ["O", 0.7086, 0.8581, 0.6336]]}, "structure_after_r2scan": {"lattice_angstrom": [[9.567, 5.524, 0.0], [-9.567, 5.524, 0.0], [0.0, 0.0, 47.005]], "sites_fractional": [["Ga", 0.0045, 0.5024, 0.5948], ["Ga", 0.166, 0.8471, 0.5956], ["Ga", 0.9927, 0.9955, 0.5931], ["Ga", 0.1696, 0.3266, 0.5993], ["Ga", 0.3313, 0.6719, 0.5978], ["Ga", 0.3411, 0.1721, 0.5944], ["Ga", 0.5015, 0.5074, 0.5976], ["Ga", 0.6713, 0.8373, 0.5951], ["Ga", 0.4997, 0.0001, 0.5987], ["Ga", 0.6706, 0.3382, 0.5993], ["Ga", 0.8318, 0.6645, 0.5964], ["Ga", 0.8368, 0.169, 0.6], ["N", 0.167, 0.6761, 0.5835], ["N", 0.3386, 0.0046, 0.5823], ["N", 0.1671, 0.1627, 0.5829], ["N", 0.3295, 0.5001, 0.5847], ["N", 0.5017, 0.8351, 0.5835], ["N", 0.5064, 0.3417, 0.5837], ["N", 0.6684, 0.6684, 0.5827], ["N", 0.833, 0.0063, 0.582], ["N", 0.6694, 0.1695, 0.5854], ["N", 0.8353, 0.4989, 0.5829], ["N", 0.9946, 0.8303, 0.5817], ["N", 0.0052, 0.3331, 0.5846], ["Ga", 0.1672, 0.6683, 0.5418], ["Ga", 0.3347, 0.0005, 0.5413], ["Ga", 0.167, 0.167, 0.5414], ["Ga", 0.3325, 0.4999, 0.5427], ["Ga", 0.5, 0.8339, 0.5421], ["Ga", 0.5022, 0.3354, 0.542], ["Ga", 0.6669, 0.6665, 0.5416], ["Ga", 0.8326, 0.0015, 0.5411], ["Ga", 0.6673, 0.1672, 0.5432], ["Ga", 0.8328, 0.4993, 0.5417], ["Ga", 0.9991, 0.832, 0.5408], ["Ga", 0.0004, 0.332, 0.5425], ["N", 0.0, 0.5, 0.528], ["N", 0.1667, 0.8333, 0.528], ["N", 0.0, 0.0, 0.528], ["N", 0.1667, 0.3333, 0.528], ["N", 0.3333, 0.6667, 0.528], ["N", 0.3333, 0.1667, 0.528], ["N", 0.5, 0.5, 0.528], ["N", 0.6667, 0.8333, 0.528], ["N", 0.5, 0.0, 0.528], ["N", 0.6667, 0.3333, 0.528], ["N", 0.8333, 0.6667, 0.528], ["N", 0.8333, 0.1667, 0.528], ["Ga", 0.0, 0.5, 0.4864], ["Ga", 0.1667, 0.8333, 0.4864], ["Ga", 0.0, 0.0, 0.4864], ["Ga", 0.1667, 0.3333, 0.4864], ["Ga", 0.3333, 0.6667, 0.4864], ["Ga", 0.3333, 0.1667, 0.4864], ["Ga", 0.5, 0.5, 0.4864], ["Ga", 0.6667, 0.8333, 0.4864], ["Ga", 0.5, 0.0, 0.4864], ["Ga", 0.6667, 0.3333, 0.4864], ["Ga", 0.8333, 0.6667, 0.4864], ["Ga", 0.8333, 0.1667, 0.4864], ["N", 0.1667, 0.6667, 0.4728], ["N", 0.3333, 1.0, 0.4728], ["N", 0.1667, 0.1667, 0.4728], ["N", 0.3333, 0.5, 0.4728], ["N", 0.5, 0.8333, 0.4728], ["N", 0.5, 0.3333, 0.4728], ["N", 0.6667, 0.6667, 0.4728], ["N", 0.8333, 1.0, 0.4728], ["N", 0.6667, 0.1667, 0.4728], ["N", 0.8333, 0.5, 0.4728], ["N", 0.0, 0.8333, 0.4728], ["N", 1.0, 0.3333, 0.4728], ["Ga", 0.1667, 0.6667, 0.4311], ["Ga", 0.3333, 1.0, 0.4311], ["Ga", 0.1667, 0.1667, 0.4311], ["Ga", 0.3333, 0.5, 0.4311], ["Ga", 0.5, 0.8333, 0.4311], ["Ga", 0.5, 0.3333, 0.4311], ["Ga", 0.6667, 0.6667, 0.4311], ["Ga", 0.8333, 1.0, 0.4311], ["Ga", 0.6667, 0.1667, 0.4311], ["Ga", 0.8333, 0.5, 0.4311], ["Ga", 0.0, 0.8333, 0.4311], ["Ga", 1.0, 0.3333, 0.4311], ["N", 0.0, 0.5, 0.4175], ["N", 0.1667, 0.8333, 0.4175], ["N", 0.0, 0.0, 0.4175], ["N", 0.1667, 0.3333, 0.4175], ["N", 0.3333, 0.6667, 0.4175], ["N", 0.3333, 0.1667, 0.4175], ["N", 0.5, 0.5, 0.4175], ["N", 0.6667, 0.8333, 0.4175], ["N", 0.5, 0.0, 0.4175], ["N", 0.6667, 0.3333, 0.4175], ["N", 0.8333, 0.6667, 0.4175], ["N", 0.8333, 0.1667, 0.4175], ["Ga", 0.0, 0.5, 0.3759], ["Ga", 0.1667, 0.8333, 0.3759], ["Ga", 0.0, 0.0, 0.3759], ["Ga", 0.1667, 0.3333, 0.3759], ["Ga", 0.3333, 0.6667, 0.3759], ["Ga", 0.3333, 0.1667, 0.3759], ["Ga", 0.5, 0.5, 0.3759], ["Ga", 0.6667, 0.8333, 0.3759], ["Ga", 0.5, 0.0, 0.3759], ["Ga", 0.6667, 0.3333, 0.3759], ["Ga", 0.8333, 0.6667, 0.3759], ["Ga", 0.8333, 0.1667, 0.3759], ["N", 0.1667, 0.6667, 0.3623], ["N", 0.3333, 1.0, 0.3623], ["N", 0.1667, 0.1667, 0.3623], ["N", 0.3333, 0.5, 0.3623], ["N", 0.5, 0.8333, 0.3623], ["N", 0.5, 0.3333, 0.3623], ["N", 0.6667, 0.6667, 0.3623], ["N", 0.8333, 1.0, 0.3623], ["N", 0.6667, 0.1667, 0.3623], ["N", 0.8333, 0.5, 0.3623], ["N", 0.0, 0.8333, 0.3623], ["N", 1.0, 0.3333, 0.3623], ["H", 0.3333, 1.0, 0.3406], ["H", 0.1667, 0.1667, 0.3406], ["H", 0.3333, 0.5, 0.3406], ["H", 0.5, 0.8333, 0.3406], ["H", 0.6667, 0.6667, 0.3406], ["H", 0.6667, 0.1667, 0.3406], ["H", 0.8333, 0.5, 0.3406], ["H", 0.0, 0.8333, 0.3406], ["H", 1.0, 0.3333, 0.3406], ["Ga", 0.0043, 0.502, 0.0009], ["Ga", 0.1631, 0.8356, 0.0003], ["Ga", 0.9965, 0.0024, 0.0015], ["Ga", 0.1694, 0.3336, 0.0006], ["Ga", 0.3298, 0.6663, 0.0007], ["Ga", 0.3332, 0.1686, 0.0001], ["Ga", 0.5032, 0.5047, 0.0023], ["Ga", 0.6672, 0.8328, 0.9977], ["Ga", 0.4974, 0.9975, 0.0001], ["Ga", 0.6621, 0.328, 0.0005], ["Ga", 0.8308, 0.6579, 0.9977], ["Ga", 0.8336, 0.1665, 0.9999], ["N", 0.1671, 0.6714, 0.0146], ["N", 0.3316, 0.0016, 0.0134], ["N", 0.1677, 0.167, 0.0141], ["N", 0.3328, 0.5008, 0.0138], ["N", 0.4997, 0.8318, 0.0128], ["N", 0.4993, 0.3349, 0.0141], ["N", 0.6704, 0.6687, 0.0134], ["N", 0.8282, 0.9994, 0.0141], ["N", 0.6655, 0.1628, 0.0136], ["N", 0.832, 0.4941, 0.0133], ["N", 0.9949, 0.832, 0.0129], ["N", 0.003, 0.3334, 0.0136], ["Ga", 0.1669, 0.6676, 0.0556], ["Ga", 0.333, 0.0001, 0.0551], ["Ga", 0.167, 0.1667, 0.0555], ["Ga", 0.3329, 0.5001, 0.0555], ["Ga", 0.5008, 0.8333, 0.0547], ["Ga", 0.5, 0.3334, 0.0555], ["Ga", 0.6684, 0.6681, 0.0549], ["Ga", 0.8317, 0.9996, 0.0552], ["Ga", 0.6668, 0.166, 0.0551], ["Ga", 0.8331, 0.4996, 0.0549], ["Ga", 0.9988, 0.8325, 0.0547], ["Ga", 0.0003, 0.3332, 0.0552], ["N", 0.0, 0.5, 0.0689], ["N", 0.1667, 0.8333, 0.0689], ["N", 0.0, 0.0, 0.0689], ["N", 0.1667, 0.3333, 0.0689], ["N", 0.3333, 0.6667, 0.0689], ["N", 0.3333, 0.1667, 0.0689], ["N", 0.5, 0.5, 0.0689], ["N", 0.6667, 0.8333, 0.0689], ["N", 0.5, 0.0, 0.0689], ["N", 0.6667, 0.3333, 0.0689], ["N", 0.8333, 0.6667, 0.0689], ["N", 0.8333, 0.1667, 0.0689], ["Ga", 0.0, 0.5, 0.1105], ["Ga", 0.1667, 0.8333, 0.1105], ["Ga", 0.0, 0.0, 0.1105], ["Ga", 0.1667, 0.3333, 0.1105], ["Ga", 0.3333, 0.6667, 0.1105], ["Ga", 0.3333, 0.1667, 0.1105], ["Ga", 0.5, 0.5, 0.1105], ["Ga", 0.6667, 0.8333, 0.1105], ["Ga", 0.5, 0.0, 0.1105], ["Ga", 0.6667, 0.3333, 0.1105], ["Ga", 0.8333, 0.6667, 0.1105], ["Ga", 0.8333, 0.1667, 0.1105], ["N", 0.1667, 0.6667, 0.1241], ["N", 0.3333, 1.0, 0.1241], ["N", 0.1667, 0.1667, 0.1241], ["N", 0.3333, 0.5, 0.1241], ["N", 0.5, 0.8333, 0.1241], ["N", 0.5, 0.3333, 0.1241], ["N", 0.6667, 0.6667, 0.1241], ["N", 0.8333, 1.0, 0.1241], ["N", 0.6667, 0.1667, 0.1241], ["N", 0.8333, 0.5, 0.1241], ["N", 0.0, 0.8333, 0.1241], ["N", 1.0, 0.3333, 0.1241], ["Ga", 0.1667, 0.6667, 0.1658], ["Ga", 0.3333, 1.0, 0.1658], ["Ga", 0.1667, 0.1667, 0.1658], ["Ga", 0.3333, 0.5, 0.1658], ["Ga", 0.5, 0.8333, 0.1658], ["Ga", 0.5, 0.3333, 0.1658], ["Ga", 0.6667, 0.6667, 0.1658], ["Ga", 0.8333, 1.0, 0.1658], ["Ga", 0.6667, 0.1667, 0.1658], ["Ga", 0.8333, 0.5, 0.1658], ["Ga", 0.0, 0.8333, 0.1658], ["Ga", 1.0, 0.3333, 0.1658], ["N", 0.0, 0.5, 0.1794], ["N", 0.1667, 0.8333, 0.1794], ["N", 0.0, 0.0, 0.1794], ["N", 0.1667, 0.3333, 0.1794], ["N", 0.3333, 0.6667, 0.1794], ["N", 0.3333, 0.1667, 0.1794], ["N", 0.5, 0.5, 0.1794], ["N", 0.6667, 0.8333, 0.1794], ["N", 0.5, 0.0, 0.1794], ["N", 0.6667, 0.3333, 0.1794], ["N", 0.8333, 0.6667, 0.1794], ["N", 0.8333, 0.1667, 0.1794], ["Ga", 0.0, 0.5, 0.221], ["Ga", 0.1667, 0.8333, 0.221], ["Ga", 0.0, 0.0, 0.221], ["Ga", 0.1667, 0.3333, 0.221], ["Ga", 0.3333, 0.6667, 0.221], ["Ga", 0.3333, 0.1667, 0.221], ["Ga", 0.5, 0.5, 0.221], ["Ga", 0.6667, 0.8333, 0.221], ["Ga", 0.5, 0.0, 0.221], ["Ga", 0.6667, 0.3333, 0.221], ["Ga", 0.8333, 0.6667, 0.221], ["Ga", 0.8333, 0.1667, 0.221], ["N", 0.1667, 0.6667, 0.2346], ["N", 0.3333, 1.0, 0.2346], ["N", 0.1667, 0.1667, 0.2346], ["N", 0.3333, 0.5, 0.2346], ["N", 0.5, 0.8333, 0.2346], ["N", 0.5, 0.3333, 0.2346], ["N", 0.6667, 0.6667, 0.2346], ["N", 0.8333, 1.0, 0.2346], ["N", 0.6667, 0.1667, 0.2346], ["N", 0.8333, 0.5, 0.2346], ["N", 0.0, 0.8333, 0.2346], ["N", 1.0, 0.3333, 0.2346], ["H", 0.3333, 1.0, 0.2563], ["H", 0.1667, 0.1667, 0.2563], ["H", 0.3333, 0.5, 0.2563], ["H", 0.5, 0.8333, 0.2563], ["H", 0.6667, 0.6667, 0.2563], ["H", 0.6667, 0.1667, 0.2563], ["H", 0.8333, 0.5, 0.2563], ["H", 0.0, 0.8333, 0.2563], ["H", 1.0, 0.3333, 0.2563], ["O", 0.9005, 0.9973, 0.856], ["O", 0.9929, 0.3394, 0.846], ["Nb", 0.1587, 0.0809, 0.6507], ["O", 0.1487, 0.8282, 0.9604], ["Nb", 0.3179, 0.482, 0.7218], ["O", 0.3273, 0.8007, 0.9152], ["O", 0.6355, 0.2917, 0.9621], ["O", 0.9722, 0.9746, 0.6325], ["O", 0.0088, 0.0894, 0.6799], ["O", 0.0459, 0.6074, 0.911], ["O", 0.517, 0.0209, 0.863], ["La", 0.7665, 0.3442, 0.7342], ["O", 0.7794, 0.6549, 0.8418], ["O", 0.365, 0.8149, 0.8234], ["Nb", 0.0147, 0.1956, 0.9399], ["O", 0.163, 0.275, 0.638], ["O", 0.5026, 0.5278, 0.6366], ["Nb", 0.3152, 0.2748, 0.8224], ["O", 0.2851, 0.5687, 0.6904], ["La", 0.1415, 0.014, 0.876], ["O", 0.1849, 0.3173, 0.9598], ["O", 0.1237, 0.342, 0.7204], ["La", 0.4655, 0.6854, 0.799], ["O", 0.341, 0.5623, 0.7566], ["O", 0.7303, 0.21, 0.8296], ["O", 0.6792, 0.3515, 0.639], ["La", 0.5011, 0.7032, 0.6632], ["O", 0.2764, 0.2604, 0.8631], ["O", 0.168, 0.9189, 0.6326], ["La", 0.957, 0.6204, 0.8649], ["O", 0.5637, 0.9035, 0.7797], ["La", 0.5188, 0.058, 0.8008], ["Nb", 0.1543, 0.9976, 0.7862], ["La", 0.2118, 0.4343, 0.8694], ["O", 0.326, 0.4519, 0.8244], ["O", 0.2237, 0.0593, 0.827], ["La", 0.8662, 0.8244, 0.934], ["O", 0.6868, 0.7875, 0.8971], ["Nb", 0.4929, 0.1367, 0.9367], ["O", 0.3762, 0.3499, 0.7124], ["Nb", 0.3953, 0.3659, 0.9384], ["O", 0.8043, 0.604, 0.7371], ["Nb", 0.8305, 0.9356, 0.6652], ["O", 0.9806, 0.2958, 0.91], ["O", 0.5406, 0.6369, 0.712], ["La", 0.4973, 0.3654, 0.6678], ["O", 0.1998, 0.2042, 0.7892], ["O", 0.4828, 0.9979, 0.6375], ["O", 0.014, 0.5025, 0.6347], ["Nb", 0.8925, 0.355, 0.8099], ["La", 0.8375, 0.4019, 0.9318], ["La", 0.2699, 0.8402, 0.6668], ["O", 0.8605, 0.3957, 0.6842], ["O", 0.8089, 0.1674, 0.7215], ["La", 0.045, 0.3331, 0.6715], ["O", 0.4937, 0.5139, 0.9622], ["O", 0.3106, 0.6612, 0.9615], ["O", 0.6404, 0.1665, 0.9129], ["Nb", 0.7162, 0.7093, 0.7317], ["O", 0.4933, 0.2996, 0.8216], ["O", 0.8273, 0.635, 0.9592], ["La", 0.6558, 0.1477, 0.6673], ["O", 0.5787, 0.2679, 0.7001], ["O", 0.9896, 0.8382, 0.7939], ["O", 0.8468, 0.1653, 0.6397], ["Nb", 0.7685, 0.8059, 0.8602], ["O", 0.5298, 0.3563, 0.917], ["La", 0.5549, 0.2602, 0.871], ["O", 0.033, 0.6861, 0.6791], ["O", 0.9701, 0.5496, 0.8179], ["O", 0.2334, 0.05, 0.6828], ["O", 0.1285, 0.0363, 0.748], ["La", 0.6019, 0.9572, 0.7324], ["O", 0.9846, 0.0279, 0.9634], ["O", 0.0322, 0.5211, 0.9624], ["O", 0.7677, 0.3839, 0.7848], ["La", 0.8167, 0.155, 0.8705], ["O", 0.3271, 0.6971, 0.6361], ["La", 0.485, 0.7185, 0.9257], ["O", 0.8371, 0.6408, 0.6349], ["O", 0.1927, 0.8267, 0.8656], ["O", 0.3516, 0.1935, 0.9602], ["O", 0.3446, 0.1944, 0.6342], ["O", 0.7818, 0.4011, 0.8814], ["Nb", 0.1763, 0.6985, 0.9403], ["O", 0.0263, 0.0838, 0.9113], ["O", 0.9348, 0.8024, 0.8866], ["O", 0.3683, 0.6728, 0.8731], ["Nb", 0.9028, 0.5458, 0.6579], ["O", 0.3041, 0.9789, 0.7753], ["O", 0.8626, 0.1926, 0.9606], ["Nb", 0.3642, 0.8361, 0.8621], ["O", 0.5696, 0.1403, 0.7532], ["O", 0.7998, 0.9009, 0.738], ["La", 0.9881, 0.145, 0.7463], ["O", 0.335, 0.4543, 0.9131], ["O", 0.362, 0.0925, 0.9067], ["La", 0.3701, 0.1131, 0.7276], ["O", 0.6679, 0.8226, 0.9588], ["O", 0.6801, 0.9469, 0.6819], ["O", 0.7954, 0.7818, 0.6857], ["O", 0.4263, 0.9569, 0.7028], ["O", 0.63, 0.7973, 0.8377], ["O", 0.4711, 0.9944, 0.961], ["La", 0.8056, 0.6093, 0.7926], ["O", 0.6417, 0.6624, 0.7692], ["O", 0.956, 0.2885, 0.7815], ["O", 0.6971, 0.8422, 0.6336]]}, "definitions": "The barrier for holes is the channel's valence edge less the insulator's, and that for electrons is the insulator's conduction edge less the channel's. By our own rule, the glass's valence edge passes over one filled level for every 20 anions, which in oxides usually puts it 0.2 to 0.7 eV under the highest, and with nitrogen can put it further. Its conduction edge passes over up to as many empty levels that are spread over fewer than ten atoms.", "run_times": ["r²SCAN and HSE06 on the channel's crystal (4 atoms): 11 s on 16 vCPUs (Intel Xeon).", "melt, quench and vibrations of the glass with PET-MAD, 6 runs (93 atoms): 1,767 to 1,867 s each on 4 vCPUs (AMD EPYC).", "r²SCAN relaxation of the glass in the DFT code, 6 runs (93 atoms): 108 to 1,068 s each on 16 vCPUs (AMD EPYC, Intel Xeon).", "levels of the glass in the DFT code, once with HSE06 and twice with dielectric-dependent PBE0, 6 runs (93 atoms): 224 to 519 s each on 16 vCPUs (AMD EPYC, Intel Xeon).", "melt and quench of the insulator on the channel with PET-MAD, 10 runs (276 atoms): 713 to 1,403 s each on 16 vCPUs (AMD EPYC, Intel Xeon).", "r²SCAN relaxation of the stack in the DFT code, 10 runs (366 atoms): 435 to 1,606 s each on 16 vCPUs (AMD EPYC, Intel Xeon)."]}